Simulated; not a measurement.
{"formula": "TaNi2Pd", "space_group": "I4/mmm", "property": "electric field gradients and quadrupole couplings", "method": {"name": "r²SCAN", "program": "our DFT code", "known_error": "In our tests on 74 crystals, 83 quadrupole couplings of various elements lay typically 10% from the measured ones, and within 25% four times in five, though small ones can be far off."}, "notes": ["The gradients are for atoms at rest. Vzz is the tensor's principal value of largest size. A coupling is the size of eQVzz/h, for the isotope's tabulated quadrupole moment Q (Stone, IAEA, INDC(NDS)-0833, 2021).", "Spin–orbit coupling is left out, which can move the gradients at and beside Ta. In our tests it moved some heavy elements' by next to nothing, and Bi's in Bi₂Se₃ by over half.", "The gradient at Pd is what is left of large parts that cancel. In our repeats of gradients over 0.3 × 10²¹ V/m² that passed our other checks, our DFT code's and VASP's sizes differed by over a quarter at 3 of 36 sites of Pd and 12 of 55 of Pt.", "The gradient at Ni is less sure than the known error says. In our repeats of gradients over 0.3 × 10²¹ V/m² that passed our other checks, our DFT code's and VASP's sizes differed by over a quarter at 17 of 48 sites of Ni and 12 of 44 of Ir, against 4% of all others."], "caution": "Some of these results are doubtful; see the notes after them.", "structure": {"cell": {"a": 3.761, "c": 7.425}, "sites": [["Ta", "2a", 0, 0, 0], ["Ni", "4d", 0, 0.5, 0.25], ["Pd", "2b", 0, 0, 0.5]], "relaxed_in": "r²SCAN", "starting_structure": "a calculated one from the Open Quantum Materials Database"}, "values": {"sites": {"Ta": {"Vzz_1e21_V_per_m2": 0.34, "asymmetry": 0.0, "isotope": "181Ta", "quadrupole_coupling_size_MHz": 25.8, "highest_NQR_line_MHz": 5.53}, "Ni": {"Vzz_1e21_V_per_m2": -1.8, "asymmetry": 0.0, "Vzz_axis": "along c", "isotope": "61Ni", "quadrupole_coupling_size_MHz": 7.04, "highest_NQR_line_MHz": 3.52}, "Pd": {"Vzz_1e21_V_per_m2": -10.1, "asymmetry": 0.0, "isotope": "105Pd", "quadrupole_coupling_size_MHz": 161, "highest_NQR_line_MHz": 48.3}}}, "ground_state": {"method": "r²SCAN", "program": "our DFT code", "energy_above_hull_meV_per_atom": 65, "magnetic_order": "none"}, "notes_on_the_results": {"notes": ["By Löwdin's projections, Ni's d orbitals hold 8.83 electrons, and dxy + dx²−y² − (dxz + dyz)/2 − dz² is −0.01, with z along the axis of Vzz. These counts move charge from anions to cations, so they compare only between sites with like neighbours, and to about 0.03 electron. A positive imbalance makes Vzz more positive, but uneven p orbitals, which aren't counted, often outweigh it.", "At Ta and Pd, a coarser mesh of k-points may change the gradient by up to a quarter, or by 0.04 × 10²¹ V/m² where it is small."]}, "run_times": {"this_property": ["Our DFT code, r²SCAN single point with electric field gradients (4 atoms, 21,296 k-points): 23 s on 16 vCPUs (AMD EPYC).", "Our DFT code, r²SCAN single point with electric field gradients (4 atoms, 7,776 k-points): 27 s on 4 vCPUs (AMD EPYC).", "Our DFT code, r²SCAN single point (4 atoms, 3,888 k-points): 23 s on 4 vCPUs (AMD EPYC).", "Together these used 9.5 vCPU-minutes."]}}